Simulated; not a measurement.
{"reaction": "TaCl4(StBu) → TaCl4 + StBu", "what": "Loss of StBu from (tert-butanethiolato)tetrachlorotantalum as a radical, in the gas", "ligands": {"StBu": "tert-butanethiolato"}, "about": "Each species is calculated as one uncharged molecule in vacuum, in its lowest form found, whatever its form in a real solid, liquid or vapour. Molecules are chosen to fill series, and some have never been made.", "series": ["Loss of X from TaCl4X as a radical, in the gas"], "method": {"program": "The DFT code, in Gaussian basis sets, with all electrons and scalar relativity (X2C).", "structures": "Shapes, conformers and spins were searched with the learned potential OrbMol-v2. The lowest few of each spin were then relaxed in PBE0-D3(BJ), which also gave the harmonic vibrations. That used x2c-TZVPPall on C and H, and the energies' basis on other atoms.", "energies": "Single points on those structures, each with a search for lower electronic states, in x2c-TZVPPall (quadruple zeta from K on) with added diffuse functions, and with no counterpoise correction. Open shells are unrestricted, and so is a singlet where that lowers it. Each species has the spin that is lowest in ωB97M-V, which is the main method. ωB97M(2) is a double hybrid. Its second-order term can fail badly for a partly filled d shell, above all in the first row.", "CCSD(T)": "On restricted Hartree–Fock orbitals, in x2c-TZVPPall, plus MP2's change on going to x2c-QZVPPall with added diffuse functions. Hf to Hg instead have cc-pwCVTZ-PP and cc-pwCVQZ-PP, with core potentials. The valence is correlated, with any shells just under it, and the rest is frozen. It isn't extrapolated to a complete basis.", "thermal_terms": "An ideal gas at 1 bar, of rigid rotors with PBE0-D3(BJ)'s unscaled harmonic vibrations. The entropy of modes under about 100 cm⁻¹ is damped by Grimme's formula. Only one conformer counts, so entropies and free energies of floppy molecules are rough. All the methods share these terms, and the spin–orbit shift.", "charges_and_bond_orders": "Intrinsic charges and spin populations come from the DFT code's own form of intrinsic atomic orbitals, and bond orders are Wiberg–Mayer indices in similar orbitals.", "spin_orbit_coupling": "Its shift is that of self-consistent two-component PBE0, in a triple-zeta basis with spin–orbit core potentials on heavy atoms. A light degenerate radical has its first-order lowering instead, and a free F, Cl or Br atom has its hydride's shift plus that lowering (an atom's from the DFT code's built-in PBE atom)."}, "check_against_measurements": "This reaction counts as unchecked, as the check had too few cases like it. On 30 measured transition metals' bond enthalpies (nearly all to F, Cl or methyl, and none of them to Zr or Hf), ωB97M-V is off by a mean of 18 kJ/mol (4.8%), and passes the marks that were set beforehand.", "check_of_the_search": "Of 139 random reactions that were searched again, with 2.5 times the effort and other random starts, 0 of 263 species and 2 of 32 saddles came out over 4 kJ/mol lower. The largest fall in a barrier was 41 kJ/mol (13%). The reaction enthalpies moved by a mean of 0.1 kJ/mol (0.04%). That leaves out 1 whose repeat hadn't ended.", "products_less_reactants": {"enthalpy_at_298_K_kJ_per_mol": {"ωB97M-V": 245.7, "PBE0-D3(BJ)": 260.7, "r²SCAN-D4": 264.5, "ωB97M(2)": 267.6, "CCSD(T)": 263.7}, "agreement": "The 5 values agree on its sign. They span 22 kJ/mol, or 9% of ωB97M-V's.", "its_parts_kJ_per_mol": {"ωB97M-V electronic energy": 257.4, "spin–orbit shift": -4.7, "PBE0-D3(BJ) zero-point energy": -7.5, "heating to 298 K": 0.5}, "PBE0-D3(BJ)_entropy_at_298_K_J_per_mol_K": 189, "ωB97M-V_Gibbs_energy_at_1_bar_kJ_per_mol": {"298 K": 189, "500 K": 150, "700 K": 111}, "D3(BJ)_dispersion's_part_of_PBE0's_value_kJ_per_mol": 24.6}, "the_broken_bond_in_PBE0-D3(BJ)": {"ligand": "StBu", "distances_Å": {"Ta–S": 2.314}, "bond_order": 1.24, "relaxed_force_constant_N_per_m": 217, "ligand's_intrinsic_charge_e": -0.06, "ligand's_Bader_charge_e": -0.31, "electronic_energy_to_part_the_unrelaxed_fragments_kJ_per_mol": 359, "their_relaxation_afterwards_kJ_per_mol": {"the rest": -83, "the ligand": -4}}, "ceilings_on_the_rate": {"method": "A rough ceiling, as no path was searched: the equilibrium constant, times the rate at which the two products would rejoin if every collision of hard spheres 5 Å across did so, and at most kT/h. A barrier to rejoining, a change of spin or the need to line up makes the real rate lower, perhaps by powers of ten. It's the forward rate alone, in the high-pressure limit, so a small molecule at a reactor's pressure can be far slower, and a surface far faster. The rates aren't checked against measurements, and an error of 10 kJ/mol changes one 8-fold at 300 °C. The methods share their entropies, whose error can be tenfold too, and isn't in the spread.", "200 °C": {"log10_of_the_rate_per_s": {"ωB97M-V": -7.5, "PBE0-D3(BJ)": -9.1, "r²SCAN-D4": -9.5, "ωB97M(2)": -9.9, "CCSD(T)": -9.4}, "spread_across_methods_in_powers_of_ten": 2.4, "in_ωB97M-V": {"set_by": "the products' parting", "ΔH_kJ_per_mol": 244, "log10_of_the_prefactor_of_exp(−ΔH/RT)_per_s": 19.5}}, "300 °C": {"log10_of_the_rate_per_s": {"ωB97M-V": -2.7, "PBE0-D3(BJ)": -4.1, "r²SCAN-D4": -4.4, "ωB97M(2)": -4.7, "CCSD(T)": -4.4}, "spread_across_methods_in_powers_of_ten": 2.0, "in_ωB97M-V": {"set_by": "the products' parting", "ΔH_kJ_per_mol": 242, "log10_of_the_prefactor_of_exp(−ΔH/RT)_per_s": 19.4}}, "400 °C": {"log10_of_the_rate_per_s": {"ωB97M-V": 0.6, "PBE0-D3(BJ)": -0.6, "r²SCAN-D4": -0.9, "ωB97M(2)": -1.1, "CCSD(T)": -0.8}, "spread_across_methods_in_powers_of_ten": 1.7, "in_ωB97M-V": {"set_by": "the products' parting", "ΔH_kJ_per_mol": 241, "log10_of_the_prefactor_of_exp(−ΔH/RT)_per_s": 19.3}}}, "species": [{"species": "TaCl4(StBu)", "name": "(tert-butanethiolato)tetrachlorotantalum", "formula": "C4H9Cl4STa", "spin": "singlet", "starts_relaxed": {"by the learned potential": 32, "by DFT, until clearly higher": 1}, "in_PBE0-D3(BJ)": {"bonds_to_the_centre": [{"ligand": "Cl", "count": 2, "distances_Å": {"Ta–Cl": 2.285}, "bond_order": 0.98, "relaxed_force_constant_N_per_m": 231, "ligand's_intrinsic_charge_e": -0.28}, {"ligand": "Cl", "count": 2, "distances_Å": {"Ta–Cl": 2.314}, "bond_order": 0.95, "relaxed_force_constant_N_per_m": 223, "ligand's_intrinsic_charge_e": -0.29}, {"ligand": "StBu", "count": 1, "distances_Å": {"Ta–S": 2.314}, "bond_order": 1.24, "relaxed_force_constant_N_per_m": 217, "ligand's_intrinsic_charge_e": -0.06}], "angles_degrees": {"Cl–Ta–Cl": [89, 90, 126, 180], "Cl–Ta–S": [85, 95, 117]}, "centre's_charge_e": {"intrinsic": 1.22, "Bader": 2.5}, "dipole_moment_D": 3.65, "highest_filled_level_eV": -7.98, "orbital_gap_eV": 4.47, "zero_point_energy_kJ_per_mol": 338.8, "entropy_at_298_K_J_per_mol_K": 524, "strongest_harmonic_infrared_bands_[cm⁻¹,km/mol]": [[363, 158], [394, 153], [561, 38], [1172, 142], [3052, 65]], "atoms_Å": "Ta 0.000 0.000 0.000; Cl -1.721 -1.399 0.548; Cl 1.305 1.176 1.460; Cl 1.482 -1.775 0.073; Cl -1.491 1.772 -0.070; C -1.646 1.252 -3.506; C -0.146 1.432 -3.373; C 0.541 1.119 -4.698; C 0.242 2.819 -2.899; S 0.573 0.126 -2.238; H -2.017 1.960 -4.252; H -2.165 1.447 -2.570; H -1.891 0.245 -3.841; H 1.624 1.210 -4.618; H 0.191 1.831 -5.449; H 0.302 0.112 -5.044; H 1.324 2.913 -2.804; H -0.217 3.068 -1.945; H -0.100 3.549 -3.639"}}, {"species": "TaCl4", "name": "tantalum tetrachloride", "formula": "Cl4Ta", "spin": "doublet", "⟨S²⟩_in_ωB97M-V": 0.752, "starts_relaxed": {"by the learned potential": 16, "by DFT, until clearly higher": 5}, "in_PBE0-D3(BJ)": {"bonds_to_the_centre": [{"ligand": "Cl", "count": 4, "distances_Å": {"Ta–Cl": 2.266}, "bond_order": 1.06, "relaxed_force_constant_N_per_m": 278, "ligand's_intrinsic_charge_e": -0.29}], "angles_degrees": {"Cl–Ta–Cl": [103, 124]}, "centre's_charge_e": {"intrinsic": 1.15, "Bader": 2.23}, "centre's_intrinsic_spin_population": 0.91, "dipole_moment_D": 0.0, "highest_filled_level_eV": -5.84, "orbital_gap_eV": 2.72, "zero_point_energy_kJ_per_mol": 12.6, "entropy_at_298_K_J_per_mol_K": 382, "strongest_harmonic_infrared_bands_[cm⁻¹,km/mol]": [[107, 7], [392, 58], [406, 204]], "atoms_Å": "Ta 0.000 0.000 0.000; Cl 0.661 -1.938 -0.971; Cl 1.082 1.975 -0.246; Cl 0.254 -0.437 2.209; Cl -1.998 0.399 -0.992"}}, {"species": "StBu", "name": "tert-butanethiyl radical", "formula": "C4H9S", "smiles": "CC(C)(C)[S]", "spin": "doublet", "⟨S²⟩_in_ωB97M-V": 0.753}], "run_times": ["search over shapes, conformers and spins, with the learned potential OrbMol-v2, 3 runs (5 to 19 atoms): 17 to 117 s each on 4 vCPUs (AMD EPYC).", "PBE0-D3(BJ) relaxations and vibrations, in the DFT code (19 atoms): 332 s on 16 vCPUs (AMD EPYC).", "single points in four functionals, with PBE0's charges and bond orders, in the DFT code (19 atoms): 172 s on 16 vCPUs (AMD EPYC).", "PBE0-D3(BJ) relaxations and vibrations, in the DFT code, 2 runs (5 to 14 atoms): 130 to 1,761 s each on 4 vCPUs (AMD EPYC).", "single points in four functionals, with PBE0's charges and bond orders, in the DFT code, 2 runs (5 to 14 atoms): 138 to 140 s each on 4 vCPUs (AMD EPYC).", "PBE0 single points without and with spin–orbit coupling, in the DFT code (19 atoms): 45 s on 8 vCPUs (AMD EPYC).", "CCSD(T) in a triple-zeta basis, and MP2 in a quadruple-zeta one, in the DFT code (19 atoms): 37 s on one H200.", "PBE0 single points without and with spin–orbit coupling, in the DFT code, 2 runs (5 to 14 atoms): 47 to 82 s each on 4 vCPUs (AMD EPYC).", "CCSD(T) in a triple-zeta basis, and MP2 in a quadruple-zeta one, in the DFT code, 2 runs (5 to 14 atoms): 214 to 287 s each on 16 vCPUs (AMD EPYC).", "PBE0-D3(BJ) single points of the two unrelaxed fragments, in the DFT code (5 atoms): 23 s on 8 vCPUs (AMD EPYC)."]}